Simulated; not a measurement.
{"formula": "Ag2CrO4", "space_group": "Pnma", "property": "an insulator's quasiparticle gap, as photoemission measures it", "method": {"name": "G₀W₀, starting from the crystal as relaxed in r²SCAN", "program": "dft", "settings": {"start": "r²SCAN"}, "as_run": ["G₀W₀ from r²SCAN, by the DFT code, on the structure that r²SCAN relaxed in the DFT code, with the screening's full dependence on frequency and without spin–orbit coupling or phonons."], "by_quantity": ["band gap, least direct gap: G₀W₀ from r²SCAN"], "in_general": "One step of many-body perturbation theory corrects a starting functional's band edges for screened exchange and correlation. Excitons, phonons and spin–orbit coupling, which usually lower absorption edges, are left out. Started from r²SCAN it averaged 0.1 eV above 24 simple solids' measured gaps, and started from HSE06 0.3, scattering by 0.2. Those tests extrapolated the basis, where this calculation takes the DFT code's correction for it, and their errors needn't hold where compact d or f levels form a band edge. The DFT code calculates the quasiparticle levels. Our own scripts extrapolate them in k-points, apply the DFT code's correction for the incomplete basis, interpolate the corrections onto the crystal's denser bands, and for heavy atoms may estimate spin–orbit coupling from its effect in r²SCAN."}, "notes": ["G₀W₀ from r²SCAN, by the DFT code, on the structure that r²SCAN relaxed in the DFT code, with the screening's full dependence on frequency and without spin–orbit coupling or phonons."], "caution": "Some of these results are doubtful; see the notes after them.", "values": {"band_gap_by_G₀W₀_from_r²SCAN_in_eV": 2.47, "least_direct_gap_by_G₀W₀_from_r²SCAN_in_eV": 2.52, "excess_of_the_least_direct_gap_over_the_band_gap_by_G₀W₀_from_r²SCAN_in_eV": 0.05}, "structure": {"cell": {"a": 10.028, "b": 6.942, "c": 5.51}, "sites": [["Ag", "4a", 0, 0, 0], ["Ag", "4c", 0.1355, 0.25, 0.5086], ["Cr", "4c", 0.3176, 0.25, 0.0223], ["O", "4c", 0.1534, 0.25, 0.0782], ["O", "4c", 0.3496, 0.25, 0.729], ["O", "8d", 0.1152, 0.5566, 0.6482]], "relaxed_in": "r²SCAN", "starting_structure": "a measured one from the Crystallography Open Database"}, "notes_on_the_results": {"notes": ["Band gap by G₀W₀: 2.47 eV, indirect, from Γ to a point near k = (0, 0, 0.36). The least direct gap is 2.52 eV, at a point near k = (0, 0, 0.34). Other k-points, in another valley or along a flat band, lie so near an edge in energy that whether the gap is direct is too close to tell. Taken at face value, the valence band is 0.03 eV lower at a point near k = (0, 0, 0.24) than at Γ, and the conduction band is 0.02 eV higher at the zone-boundary point k = (0, 0.5, 0.5) than at a point near k = (0, 0, 0.36). In r²SCAN the conduction-band bottom is at the zone-boundary point k = (0, 0.5, 0.5), where G₀W₀'s band is too near its own bottom to tell which is lower. Here k is in the reciprocal axes of the conventional cell.", "In r²SCAN, G₀W₀'s two edge states lie 1.51 eV apart. With bare exact exchange in place of r²SCAN's exchange and correlation they would lie 11.9 eV apart, so screening takes back 9.4 eV. The quasiparticles' weights Z are 0.69 at the top and 0.68 at the bottom.", "Convergence: 16 k-points, with the screening and the empty bands cut off at 100 eV, give an unconverged 2.60 eV between the final edge states. Extrapolating the mesh, from 8 and 16 points, changes that by −0.01 eV. The DFT code's own correction for the incomplete basis, taken from two further runs on that finer mesh, one without it and one with it and with the program's own choice of bands and screening cutoff, changes those states' separation by −0.12 eV. An edge lies between the mesh's points, where the correction is interpolated. The numerical error is about ±0.25 eV, mostly from the basis. That error's share from the basis isn't measured for this crystal, but is taken as 40% of the correction, and at least 0.25 eV.", "The compact d levels of Ag and Cr converge very slowly with the basis in GW, so where they form a band edge, the gap rests on the DFT code's correction for that basis, and may be off by a few tenths of an eV. But its accuracy isn't established for Cr, where the error may be larger. Spin–orbit coupling narrows r²SCAN's gap by 0.03 eV."], "on_the_method": {"caveats": ["The compact d levels of Ag and Cr converge very slowly with the basis in GW, so where they form a band edge, the gap rests on the DFT code's correction for that basis, and may be off by a few tenths of an eV. But its accuracy isn't established for Cr, where the error may be larger.", "An edge lies between the mesh's points, where the correction is interpolated. The numerical error is about ±0.25 eV, mostly from the basis. That error's share from the basis isn't measured for this crystal, but is taken as 40% of the correction, and at least 0.25 eV."], "uncertainty_of_the_calculation": {"band gap": "0.25 eV"}}}, "run_times": {"this_calculation": ["G₀W₀@r²SCAN quasiparticle energies with their ground state (28 atoms, 8 k-points, 1,023 bands, 100 eV screening cutoff): 76 s on 4 vCPUs (AMD EPYC).", "G₀W₀@r²SCAN quasiparticle energies with their ground state (28 atoms, 16 k-points, 1,023 bands, 100 eV screening cutoff): 71 s on 16 vCPUs (AMD EPYC).", "G₀W₀@r²SCAN quasiparticle energies without the basis correction, with their ground state (28 atoms, 16 k-points, 1,023 bands, 100 eV screening cutoff): 2.7 min on 16 vCPUs (Intel Xeon).", "G₀W₀@r²SCAN quasiparticle energies with the basis correction, with their ground state (28 atoms, 16 k-points, 688 bands, 101 eV screening cutoff): 2.7 min on 16 vCPUs (Intel Xeon).", "r²SCAN single point with band energies, 2 runs (28 atoms, 24 k-points, bands at 2 k-points): 12 to 24 s each on 4 vCPUs.", "r²SCAN+SOC single point with band energies (28 atoms, 24 k-points, with a search for the band edges over many further k-points): 33 s on 16 vCPUs (AMD EPYC).", "Together these used 2.0 vCPU-hours."]}}